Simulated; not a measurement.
{"formula": "K4CePa3O12", "space_group": "Im-3m", "property": "optical response and colour of a metal", "method": {"name": "r²SCAN", "program": "dft", "known_error": "In our tests on 21 metals, its reflectance near 633 nm missed the measured one by 4 percentage points in the median, but by 19 to 28 in copper, TiN and AuAl₂, and in an earlier test by 38 in VN."}, "notes": ["The spectrum is that of independent particles, without local fields or spin–orbit coupling. The free electrons' damping isn't calculated, but taken as 0.1 eV. The transitions between bands are smeared by 0.1 eV, and their lifetimes, which would smooth peaks and dips, are left out.", "A reflectance is a flat surface's at normal incidence, and the colour is that of its mirror reflection in daylight. They and ε are means over polarisations. The film is free-standing and has that mean ε, and the sunlight is AM1.5G. The sphere is far smaller than the wavelength, and a value for a range is a mean over photon energy.", "The lowest plasmon is taken as the first energy at which ε₁ rises through zero with an ε₂ under 2, or under 5 if that zero is sharp. The strongest peak of energy loss can lie far higher.", "The remaining notes are on the crystal's structure and ground state.", "Few compounds of Pa have been made, so a missing competing phase is likelier than usual.", "r²SCAN leaves the 4f electron of trivalent Ce at the Fermi level, which can make an insulator a metal. A partly filled 4f shell has several states in r²SCAN, and a calculation can end in one that is up to 0.1 eV per atom above the lowest."], "caution": "The crystal's structure or ground state is in some doubt; see the notes after the results.", "structure": {"cell": {"a": 8.719}, "sites": [["K", "8c", 0.25, 0.25, 0.25], ["Ce", "2a", 0, 0, 0], ["Pa", "6b", 0, 0.5, 0.5], ["O", "12d", 0.25, 0, 0.5], ["O", "12e", 0.2565, 0, 0]], "relaxed_in": "r²SCAN", "starting_structure": "a calculated one from the Alexandria database"}, "values": {"unscreened_plasma_energy_of_free_electrons_eV": 2.04, "lowest_plasmon_eV": 0.98, "interband_onset_eV": null, "width_of_clear_window_above_plasmon_eV": 2.05, "reflectance_percent": {"450 nm": 14, "550 nm": 10, "633 nm": 8, "650 nm": 7}, "permittivity_at_633_nm": {"ε1": 3.1, "ε2": 0.3}, "interband_ε2": {"0.5 eV": 0.34, "0.75 eV": 0.08, "1 eV": 0.08, "1.25 eV": 0.11, "1.5 eV": 0.4, "2 eV": 0.2, "3 eV": 0.94, "5 eV": 3.4}, "colour_CIELAB": {"L*": 38, "a*": -1, "b*": -11, "C*": 11}, "sunlight_absorbed_by_an_opaque_piece_percent": 83, "daylight_through_a_10_nm_film_percent": 96, "absorption_of_a_small_sphere_in_water_um2_per_um3": {"400 to 700 nm": 1.4, "700 to 1350 nm": 2.6}, "mean_interband_ε2_from_800_to_2500_nm": 0.15}, "ground_state": {"method": "r²SCAN", "program": "dft", "energy_above_hull_meV_per_atom": 49, "magnetic_order": "none"}, "notes_on_the_results": {"notes": ["With the transitions between bands, the lowest plasmon lies at 0.98 eV, where the mean ε₁ rises through zero and ε₂, with the free electrons' part, is 0.51.", "Up to 8 eV, the mean ε₂ of the transitions between bands has 5 peaks, of which the lowest in energy and the most prominent are 0.73 at 1.7 eV, 2.5 at 3.4 eV, 3.5 at 5.1 eV and 6.4 at 6.3 eV. It is already over 1 at 0.3 eV, the lowest energy that is looked at, so no onset is given. But it falls under 1 higher up. Counting only energies below 5 eV, it stays there longest from 0.34 eV, and that stretch ends at 3.03 eV. It stays under 1 from the plasmon up to 3.03 eV, which is a clear window of 2.05 eV.", "Between 0.5 and 5 eV, a small sphere of it in water absorbs with its most prominent peak at 0.74 eV, where its cross-section for each volume is 72 μm² per μm³ and ε is −3.4 + 1.1i. The sphere's plasmon needs ε₁ near −3.5 and a small ε₂.", "Correlation, which makes the electrons of a narrow f band heavier, is left out, so the real plasma energies are probably lower. r²SCAN misplaces the f levels of Ce and Pa, so the transitions from or to them are unreliable.", "The remaining notes are on the crystal's structure and ground state.", "The ground state's Fermi level lies about 0.2 eV below a gap of about 2.2 eV, with 1 hole between them for every 20 atoms. A functional without exact exchange, or a high symmetry, can spread out a carrier that the real crystal traps.", "Spin–orbit coupling takes the ground state's density of states at the Fermi level from 0.41 to 0.21 per eV per atom."]}, "run_times": {"this_property": ["r²SCAN single point with independent-particle optics (20 atoms, 6×6×6 k-mesh, 227 bands, k·p interpolation between the k-points): 3.0 min on 4 vCPUs (Intel Xeon)."]}}